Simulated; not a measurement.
{"formula": "BaAu4Bi", "space_group": "F-43m", "property": "orbital make-up of the electronic states", "method": {"name": "r²SCAN, with Löwdin's projections of the states", "program": "our DFT code", "known_error": "In our tests on 61 crystals, our DFT code and VASP agreed within 0.05 eV on a centre and 1 point on a share nine times in ten, but another choice of orbitals often changes a share by 10 to 60% of itself, and typically moves a centre by 0.1 eV, or by 0.3 for an early metal's d and 0.7 for a metal's p."}, "notes": ["Our DFT code projects the states on free atoms' orbitals, made orthogonal by Löwdin's method, and our own script averages over energy, so counts and shares are approximate.", "A shell's centre is the mean energy of the middle 80% of its filled states, over all its element's atoms, and its marks are the means around their 10% and 90% points. Its count includes its share of the bonds, so a formally empty shell has one too.", "Energies are from the Fermi level, and states are counted down to −12 eV, or −17 for Ba 5p, Bi 6s and Bi 6p. A shell may have gaps between its marks, so its centre is a mean and needn't be a level. Weight in a distant band can pull a mark far out, and the centre too.", "Densities of states are of both spins, and are converged to about 5%, except beside narrow peaks and in dips. Those at the Fermi level are averaged over about 0.1 eV, so beside a steep edge they take in its tail.", "The empty d shell of Ba is projected on for the shares, and not for the counts.", "The d shell of Ba is wide enough to take in part of the neighbours' states, so its weight at the Fermi level can be too high.", "These states are calculated without spin–orbit coupling, which would split Au 5d, Ba 5p and Bi 6p."], "caution": "Some of these results are doubtful; see the notes after them.", "structure": {"cell": {"a": 8.215}, "sites": [["Ba", "4a", 0, 0, 0], ["Au", "16e", 0.625, 0.625, 0.625], ["Bi", "4c", 0.25, 0.25, 0.25]], "relaxed_in": "r²SCAN", "starting_structure": "a calculated one from the Alexandria database"}, "values": {"filled_shells": {"Ba 5p": {"electrons_per_atom": 6.0, "centre_eV": -13.42, "lower_mark_eV": -13.6, "upper_mark_eV": -12.0}, "Au 5d": {"electrons_per_atom": 9.8, "centre_eV": -4.2, "lower_mark_eV": -5.6, "upper_mark_eV": -2.7}, "Bi 6s": {"electrons_per_atom": 1.9, "centre_eV": -10.75, "lower_mark_eV": -11.9, "upper_mark_eV": -6.3}, "Bi 6p": {"electrons_per_atom": 3.8, "centre_eV": -2.32, "lower_mark_eV": -5.7, "upper_mark_eV": -0.5}}, "states_at_the_fermi_level_per_eV_per_atom": 0.31, "mean_states_per_eV_per_atom_in_ranges_from_the_fermi_level": {"−1.5 to 0 eV": 0.51, "−0.3 to 0 eV": 0.39, "0 to 0.3 eV": 0.28, "0 to 1.5 eV": 0.33}, "shares_at_the_fermi_level_percent": {"Bi 6p": 32, "Au 5d": 12, "Ba 5d": 11, "Bi 6s": 3, "the rest": 42}, "states_at_the_fermi_level_per_eV_per_atom_of_its_element": {"Ba 5d": 0.21, "Au 5d": 0.056, "Bi 6s": 0.053, "Bi 6p": 0.59}}, "ground_state": {"method": "r²SCAN", "program": "our DFT code", "energy_above_hull_meV_per_atom": 81, "magnetic_order": "none"}, "notes_on_the_results": {"notes": ["Within 1.5 eV of the Fermi level the density of states, per eV and atom and averaged over about 0.1 eV, is highest (0.94) at −0.80 eV. It stays above half of that from −1.33 to −0.63 eV. Within 1.5 eV of the Fermi level it is lowest (0.009) at +0.80 eV.", "The rest of the states lies in shells that aren't named, such as most elements' outer s, or in no orbital, as between the atoms. At the Fermi level it is so large that the named shells are a poor description. Most metals' empty p shells aren't projected on, so their neighbours' counts and shares take in part of that weight.", "The remaining notes are on the crystal's structure and ground state.", "Spin–orbit coupling takes the ground state's density of states at the Fermi level from 0.31 to 0.44 per eV per atom."]}, "run_times": {"this_property": ["Our DFT code, r²SCAN single point with density of states, 2 runs (6 atoms, 8×8×8 k-mesh, 14×14×14 k-mesh for the density of states): 45 to 46 s each on 4 vCPUs (AMD EPYC).", "Of these, the runs added for the analysis of the shells (methods run: r²SCAN) used 3.0 vCPU-minutes.", "Of these, the runs added for the analysis of the Fermi level (methods run: r²SCAN) used 3.1 vCPU-minutes.", "A calculation may also rest on runs that weren't added for it."]}}